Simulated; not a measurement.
{"formula": "Ta2Se3", "space_group": "P2_1/m", "property": "core-level shift in X-ray photoemission", "of": {"line": "Ta 4f", "reference": "tantalum, in space group 229"}, "method": {"name": "r²SCAN without spin–orbit coupling, with a core electron lifted to the Fermi level on one atom in a supercell of 40 atoms, and the valence electrons relaxed (ΔSCF). Our own script subtracts the reference crystal's result", "program": "VASP 6.6.1", "known_error": "In our tests on 43 lines of metals it missed the measured shifts by 0.3 eV on average, and Pd's and Pt's in intermetallics were about 0.6 too high."}, "notes": ["The sites of Ta are numbered as the structure lists them, and a value without a site is the mean over its atoms.", "A positive shift is a higher binding energy than the reference's. The initial-state part is from the level's depth in the ground state, and the screening part is positive where the hole is screened less well than in the reference. Satellites, vibrations and surfaces are left out.", "The level's depth is from the crystal's own cell, and the screening part from two runs of the supercell with the same settings, with the hole and without. There the hole's atom is a species of its own, and the others may have softer PAW files.", "The reference was calculated at its measured structure.", "The remaining notes are on the crystal's structure and ground state.", "A real form can lie above another if it is made at high pressure or temperature. DFT can also misrank two forms, as r²SCAN puts rutile above anatase, and hcp Co above bcc."], "caution": "The crystal's structure or ground state is in some doubt; see the notes after the results.", "structure": {"cell": {"a": 6.608, "b": 3.426, "c": 9.281, "beta": 104.53}, "sites": [["Ta", "2e", 0.114, 0.25, 0.1331], ["Ta", "2e", 0.3245, 0.25, 0.5008], ["Se", "2e", 0.525, 0.25, 0.2953], ["Se", "2e", 0.7289, 0.25, 0.0125], ["Se", "2e", 0.9667, 0.25, 0.6579]], "relaxed_in": "r²SCAN", "starting_structure": "a calculated one from the Materials Project"}, "values": {"binding_energy_from_the_fermi_level_eV": 23.07, "binding_energy_shift_eV": 1.47, "initial_state_part_eV": 1.57, "screening_part_eV": -0.09, "binding_energy_from_the_fermi_level_by_site_eV": {"Ta1": 23.09, "Ta2": 23.06}, "binding_energy_shift_by_site_eV": {"Ta1": 1.49, "Ta2": 1.46}, "initial_state_part_by_site_eV": {"Ta1": 1.64, "Ta2": 1.49}, "screening_part_by_site_eV": {"Ta1": -0.15, "Ta2": -0.04}, "counted_from": "the Fermi level", "reference_counted_from": "the Fermi level"}, "ground_state": {"method": "r²SCAN", "program": "our DFT code", "energy_above_hull_meV_per_atom": 19, "magnetic_order": "none"}, "notes_on_the_results": {"notes": ["The remaining notes are on the crystal's structure and ground state.", "Another structure of this formula, one built by analogy with a form of Nb₂Te₃, in space group C2/m, lies 6 meV per atom below the crystal."]}, "run_times": {"this_property": ["VASP, r²SCAN ground state with its core levels, 2 runs: 19 s (1 atom, 23×23×23 k-mesh) and 2.2 min (10 atoms, 440 k-points) on 16 vCPUs.", "VASP, r²SCAN ΔSCF core-level binding energy from a ground state and a core-hole run, 3 runs: from 5.0 min (27 atoms, 4×4×4 k-mesh) to 12 min (40 atoms, 36 k-points) on 16 vCPUs, summing to 24 min.", "Together these used 7.1 vCPU-hours.", "Its runs, timed or not, include those on its reference."]}}